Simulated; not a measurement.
{"formula": "CaIrAl2", "space_group": "Pnma", "property": "relaxed structure and formation energy", "method": {"name": "r²SCAN", "program": "dft", "known_error": "On alloys and other crystals with few anions or none in our tests, it missed measured formation enthalpies by 0.05 eV per atom and volumes by 1.5% on average. Its competing phases and elements may have used any of our builds. Put on one zero, their energies agreed within 0.13 meV per atom in nine of ten, but about one magnetic run in fifty ended in another state."}, "notes": ["A learned potential took the relaxation's first steps, and DFT finished it. No distortion of lower symmetry was looked for, except any that an order of spins or orbitals brings, so the crystal may be unstable against one.", "The values with spin–orbit coupling rest on a further run, with no atom moved. All the others leave it out.", "The hull is built from a list of measured and predicted phases of these elements, in the same method. Most of those were relaxed by a learned potential and then loosely by DFT, which in a few left the potential's cell as it was.", "In our tests the cohesive energies of 22 transition metals missed by 0.4 eV per atom on average, and a compound carries its elements' errors in proportion.", "The states at the Fermi level are averaged over about 0.1 eV.", "The formation energy is relative to fcc Ca, fcc Ir and fcc Al."], "caution": "Some of these results are doubtful; see the notes after them.", "values": {"formation_energy_eV_per_atom": -0.79, "energy_above_hull_meV_per_atom": 0, "cohesive_energy_eV_per_atom": 4.89, "band_gap_eV": 0.0, "states_at_fermi_level_per_eV_per_atom": 0.21, "unenhanced_sommerfeld_coefficient_mJ_per_K2_per_mol_of_atoms": 0.48, "density_g_per_cm3": 6.26, "volume_Å3_per_atom": 18.99, "magnetic_order": "none", "formation_energy_with_spin_orbit_eV_per_atom": -0.782, "band_gap_with_spin_orbit_eV": 0.0, "states_at_fermi_level_with_spin_orbit_per_eV_per_atom": 0.2, "dimensions_of_bonding": 3, "is_polar": false, "nearest_neighbours_Å": {"Ir–Al": 2.53, "Ca–Ir": 2.88}, "neighbours": {"Ca": "3 Ir (1 at 2.88, 1 at 2.98 and 1 at 3.40 Å), 10 Al at 3.10 to 3.40 Å and 2 Ca at 3.69 Å", "Ir": "6 Al (2 at 2.53, 2 at 2.57 and 2 at 2.59 Å) and 3 Ca (1 at 2.88, 1 at 2.98 and 1 at 3.40 Å)", "Al": "3 Ir (1 at 2.53, 1 at 2.57 and 1 at 2.59 Å), 2 Al at 2.67 and 2.72 Å and 5 Ca at 3.10 to 3.40 Å [2 more Al at 3.33 Å]"}, "shortest_distances_of_other_pairs_Å": {"Ir–Ir": 3.99}, "lowest_mixture_of_other_formulas": [{"formula": "Ca6Ir7Al16", "space_group": "Fm-3m", "share_of_atoms": 0.829, "formation_energy_eV_per_atom": -0.821, "structure_is_by_analogy": true}, {"formula": "CaIrAl", "space_group": "P4/nmm", "share_of_atoms": 0.129, "formation_energy_eV_per_atom": -0.751, "structure_is_from": "our own calculations"}, {"formula": "Ca5Ir", "space_group": "Pnma", "share_of_atoms": 0.043, "formation_energy_eV_per_atom": -0.237, "structure_is_from": "the Materials Project"}], "energy_above_that_mixture_meV_per_atom": -3}, "structure": {"cell": {"a": 7.592, "b": 6.881, "c": 5.815}, "sites": [["Ca", "4c", 0.0375, 0.25, 0.1047], ["Ir", "4c", 0.3657, 0.25, 0.8555], ["Al", "8d", 0.1555, 0.0562, 0.596]], "relaxed_in": "r²SCAN", "before_relaxation": {"source": "a guess, made by putting other elements into another crystal's structure, and relaxing or resizing it with learned potentials", "space_group": "Pnma", "cell": {"a": 7.604, "b": 6.836, "c": 5.841}, "sites": [["Ca", "4c", 0.0383, 0.25, 0.1047], ["Ir", "4c", 0.3679, 0.25, 0.8556], ["Al", "8d", 0.1566, 0.057, 0.5952]]}}, "notes_on_the_results": {"notes": ["Learned potentials relaxed some other structures of this formula and put them higher, and DFT didn't calculate them, so one may still be lower. The nearest is in space group Cmcm, and is estimated to lie about 20 meV per atom higher.", "The relaxed crystal is itself among the listed phases, one built by analogy with a form of CaIrGa₂.", "No moments survive from a start with parallel spins.", "It has no gap, as the valence and conduction bands overlap, by at least 0.36 eV.", "With spin–orbit coupling it has no gap, as the valence and conduction bands overlap by at least 0.33 eV. Without it there is none, as they overlap by at least 0.36 eV. The two overlaps come from different k-points, so a change in them needn't all be the coupling's."]}, "run_times": {"relaxation_and_ground_state": ["The learned potential PET-MAD, first guess at the structure, which DFT may not use (16 atoms): 19 s on 4 vCPUs (AMD EPYC).", "r²SCAN single point, 2 runs (16 atoms): 15 s (120 k-points, light settings) and 19 s (36 k-points, spin-polarised) on 4 vCPUs (AMD EPYC).", "r²SCAN single point, 2 runs (16 atoms): 11 s (120 k-points, spin-polarised, light settings) and 13 s (300 k-points) on 16 vCPUs (AMD EPYC).", "r²SCAN relaxation (16 atoms, 144 k-points, 5 steps): 14 s on 16 vCPUs (AMD EPYC).", "r²SCAN single point with band energies, 3 runs (16 atoms, 160 k-points): from 5 s (bands at 14 k-points) to 22 s (bands at 452 k-points) on 16 vCPUs (AMD EPYC), summing to 41 s.", "r²SCAN single point with band energies (16 atoms, 160 k-points, bands at 6 k-points): 20 s on 4 vCPUs (AMD EPYC).", "r²SCAN single point with density of states (16 atoms, 90 k-points, 720-point k-mesh for the density of states): 11 s on 16 vCPUs (AMD EPYC).", "r²SCAN+SOC single point with density of states (16 atoms, 90 k-points, 720-point k-mesh for the density of states): 45 s on 16 vCPUs (AMD EPYC).", "r²SCAN+SOC single point with band energies (16 atoms, 90 k-points, bands at 15 k-points): 17 s on 16 vCPUs (AMD EPYC).", "Together these used 45 vCPU-minutes."]}}